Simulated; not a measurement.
{"formula": "CoO", "space_group": "P6_3mc", "property": "phonon spectrum", "method": {"name": "harmonic phonons by finite displacements in r²SCAN+U", "program": "The DFT code for the forces and phonopy 4.13 for the interpolation, with our own scripts for the force constants and sums", "known_error": "In our tests of r²SCAN on magnetic insulators, mostly with a U, the highest optical frequency at Γ, without any longitudinal shift, was typically 1% from the measured one and at worst 35% (17 crystals), and the entropy, which lacks the spins' part, up to 22% too low (4)."}, "notes": ["The force constants are from frozen waves at 12 distinct wavevectors, on a superlattice that is at least 10 Å across.", "In its magnetic state the force constants repeat in a cell 2 times the primitive one, in which modes are counted.", "The LO–TO splitting is from Born charges and ε∞ found by perturbation theory with PBEsol+U, on the crystal as relaxed in PBEsol+U, with a U of 3.32 eV on Co, so the longitudinal modes and the highest frequency are less sure than the rest.", "The modes are counted in a larger cell than the crystal's primitive one, and each wave holds several of the crystal's own. So Γ, the zone's boundary and a wave that doubles the cell are here the larger cell's, and no frequency counts as the crystal's value at one of those.", "The sums over the modes are given whether or not the crystal survives to each temperature, and leave out anharmonicity, thermal expansion and the spins' part.", "An instability between the calculated wavevectors could be missed, as could a weak one to a uniform strain.", "The Debye temperature is that of a Debye spectrum with the same mean frequency, and can lie far from the usual one, which rests on the sound waves.", "The dispersion's lines are in the reciprocal axes of the conventional cell, and run from Γ up to the wave that doubles the cell in which modes are counted, so each point also has the modes that are folded onto it. A point with * is interpolated, which is least sure for the lowest branches, and can make a real mode imaginary. At ζ = 0 the longitudinal modes have their shift for that direction. The moments make some equivalent directions unlike. Each line is only one of those, and its indices don't say which.", "Wavevectors q are in the reciprocal axes of the conventional cell.", "The remaining notes are on the crystal's structure and ground state.", "A non-collinear magnetic order, of which none was calculated, may be lower.", "In our tests on oxides, the gap in r²SCAN with a U missed measured ones by 0.5 eV on average, and was about as often too wide as too narrow.", "r²SCAN+U can choose the wrong magnetic order, or give one to a crystal that really has none."], "caution": "The crystal's structure or ground state is in some doubt; see the notes after the results.", "values": {"has_imaginary_modes": false, "highest_frequency_cm-1": 573, "dispersion_in_the_larger_cell_cm-1": {"(ζ, 0, 0)": {"ζ = 0": [0, 0, 0, 87, 90, 90, 118, 140, 176, 248, 269, 272, 422, 431, 437, 444, 445, 455, 473, 478, 529, 537, 540, 562], "ζ = 1/8*": [35, 37, 88, 97, 109, 117, 124, 153, 175, 240, 264, 266, 423, 434, 439, 449, 452, 466, 475, 482, 521, 534, 540, 566], "ζ = 1/4*": [67, 71, 117, 118, 125, 164, 168, 169, 170, 231, 257, 259, 426, 437, 441, 455, 459, 476, 487, 489, 515, 520, 541, 567], "ζ = 3/8*": [82, 104, 106, 120, 131, 148, 173, 180, 222, 238, 263, 264, 433, 436, 440, 445, 466, 473, 481, 489, 520, 525, 541, 554], "ζ = 1/2": [87, 87, 121, 121, 135, 135, 174, 174, 244, 244, 269, 269, 436, 436, 442, 442, 468, 468, 479, 479, 533, 533, 538, 538]}, "(ζ, ζ, 0)": {"ζ = 0": [0, 0, 0, 87, 90, 90, 118, 140, 176, 248, 269, 272, 422, 437, 438, 444, 445, 455, 473, 478, 529, 537, 540, 557], "ζ = 1/6*": [80, 80, 89, 89, 137, 137, 172, 172, 182, 182, 256, 256, 427, 427, 447, 447, 468, 468, 488, 488, 516, 516, 560, 560], "ζ = 1/4*": [67, 71, 117, 118, 125, 164, 168, 169, 170, 231, 257, 259, 426, 437, 441, 455, 459, 476, 487, 489, 515, 520, 541, 567], "ζ = 1/3*": [82, 89, 134, 142, 146, 148, 171, 179, 185, 249, 250, 257, 428, 438, 456, 456, 463, 467, 492, 507, 516, 517, 519, 568], "ζ = 1/2": [87, 87, 121, 121, 135, 135, 174, 174, 244, 244, 269, 269, 436, 436, 442, 442, 468, 468, 479, 479, 533, 533, 538, 538]}, "(0, 0, ζ)": {"ζ = 0": [0, 0, 0, 87, 90, 90, 118, 140, 176, 248, 269, 272, 428, 437, 442, 443, 445, 455, 471, 478, 529, 537, 540, 552], "ζ = 1/8*": [19, 19, 53, 86, 89, 93, 115, 138, 169, 252, 266, 272, 429, 437, 442, 442, 446, 455, 470, 475, 530, 538, 543, 554], "ζ = 1/4*": [36, 37, 82, 84, 101, 104, 108, 135, 151, 249, 261, 277, 431, 438, 441, 443, 449, 454, 466, 467, 533, 541, 550, 557], "ζ = 3/8*": [52, 53, 75, 77, 105, 110, 128, 130, 149, 222, 271, 279, 433, 439, 439, 443, 453, 454, 458, 464, 537, 542, 557, 560], "ζ = 1/2": [65, 65, 66, 66, 113, 113, 120, 120, 189, 189, 277, 277, 436, 436, 442, 442, 453, 453, 459, 459, 540, 540, 560, 560]}}, "density_of_states": {"bin_width_cm-1": 40, "percent_of_modes": [0, 3, 15, 13, 5, 3, 11, 0, 0, 0, 7, 24, 4, 15, 1]}, "mean_frequency_cm-1": 321, "mean_frequency_by_element_cm-1": {"Co": 200, "O": 442}, "debye_temperature_of_the_mean_frequency_K": 616, "widest_gap_cm-1": 143, "branch_groups": [{"branches": 12, "range_cm-1": [0, 279], "kinetic_energy_percent": {"Co": 88, "O": 12}}, {"branches": 8, "range_cm-1": [422, 507], "kinetic_energy_percent": {"O": 85, "Co": 15}}, {"branches": 4, "range_cm-1": [514, 573], "kinetic_energy_percent": {"O": 94}}], "zero_point_energy_meV_per_atom": 59.7, "vibrational_free_energy_meV_per_atom": {"50 K": 59, "100 K": 57, "200 K": 47, "298 K": 28, "600 K": -66, "1000 K": -248}, "vibrational_entropy_J_per_K_mol_atoms": {"50 K": 1.7, "100 K": 6.0, "200 K": 14.6, "298 K": 21.8, "600 K": 37.1, "1000 K": 49.4}, "isochoric_heat_capacity_J_per_K_mol_atoms": {"50 K": 3.9, "100 K": 8.9, "200 K": 16.1, "298 K": 19.9, "600 K": 23.5, "1000 K": 24.4}, "isochoric_specific_heat_at_298_K_J_per_g_K": 0.53, "mean_on_site_force_constant_N_per_m": {"Co": 188, "O": 199}, "rms_displacement_along_one_axis_at_298_K_Å": {"Co": 0.091, "O": 0.091}, "rms_displacement_along_one_axis_at_0_K_Å": {"Co": 0.044, "O": 0.056}, "rms_displacement_by_axis_at_298_K_Å": {"Co": {"c": 0.092, "perpendicular to c": 0.09}, "O": {"c": 0.093, "perpendicular to c": 0.09}}}, "measured": ["Measured on CoO (rock salt, Fm-3m): Debye temperature 524 K (single crystal, 300 K, from elastic constants, resonance).", "Measured on CoO (rock salt, Fm-3m): Debye temperature 524.5 K (single crystal, 303 K, from elastic constants, ultrasonic pulse).", "Measured on CoO (NaCl type, Fm-3m): Debye temperature 514 K (from elastic constants).", "Measured on CoO (Fm-3m): heat capacity 55.23 J/(mol K), or 27.61 J/(K·mol of atoms) (298 K).", "Measured on CoO (Fm-3m): heat capacity 55.2 J/(mol K) (298.15 K).", "Measured on CoO (Fm-3m): heat capacity 27.6 J/(K·mol of atoms) (298.15 K).", "Measured on CoO (Fm-3m): standard entropy 53 J/(mol K) (298.15 K, evaluated compilation).", "Measured on CoO (Fm-3m): standard entropy 53 J/(mol K) (298 K).", "Measured on CoO (Fm-3m): standard entropy 53 J/(mol K), or 26.5 J/(K·mol of atoms) (298 K)."], "structure": {"cell": {"a": 3.246, "c": 5.233}, "sites": [["Co", "2b", "1/3", "2/3", 0], ["O", "2b", "1/3", "2/3", 0.3799]], "relaxed_in": "r²SCAN+U (U = 2.3 eV on Co)", "starting_structure": "a calculated one from the Materials Project"}, "ground_state": {"method": "r²SCAN+U", "program": "dft", "energy_above_hull_meV_per_atom": 0, "magnetic_order": "antiferromagnetic"}, "notes_on_the_results": {"notes": ["At Γ the optical modes are at 87, 90 (×2), 118, 140, 176, 248, 269, 272, 422, 428, 437, 442, 444, 445, 455, 473, 478, 529, 537 and 540 cm⁻¹. That is without the field of a longitudinal wave, with which the highest is 564 cm⁻¹.", "On the zone's boundary, where a wave doubles the cell, the lowest mode at each point is 65 cm⁻¹ at q = (0, 0, 1/2), 66 cm⁻¹ at q = (1/4, 0, 0), 87 cm⁻¹ at q = (1/2, 0, 0), 99 cm⁻¹ at q = (1/4, 0, 1/2), 105 cm⁻¹ at q = (1/4, 1/4, 1/2), 111 cm⁻¹ at q = (1/2, 0, 1/2) and 117 cm⁻¹ at q = (1/4, 1/4, 0). The softest has 80% of its kinetic energy on Co and 20% on O, and moves the atoms mostly perpendicular to c.", "The forces are those of its calculated antiferromagnetic order at 0 K.", "The remaining notes are on the crystal's structure and ground state.", "The lowest calculated mixture of competing phases rests on the fitted energy of Co, with which that metal's compounds are usually off by 0.1 eV for each of its atoms, and seldom by over 0.3. Alloys and other metal-rich compounds of Co are left out in r²SCAN+U, and one of them might lower the mixture."]}, "run_times": {"this_property": ["r²SCAN+U single point (16 atoms, 128 k-points, spin-polarised): 46 s on 4 vCPUs (AMD EPYC).", "r²SCAN+U single point, 80 runs (spin-polarised): from 16 s (16 atoms, 128 k-points) to 1.7 min (32 atoms, 64 k-points) on 16 vCPUs, summing to 65 min.", "PBEsol+U single point, 6 runs (16 atoms, spin-polarised): from 12 s (48 k-points) to 38 s (256 k-points) on 4 vCPUs (AMD EPYC), summing to 2.0 min.", "PBEsol+U search for the lowest filling of the orbitals, 2 runs (16 atoms, 3×3×3 k-mesh, spin-polarised, light settings): 19 to 57 s each on 4 vCPUs (AMD EPYC).", "PBEsol+U relaxation (16 atoms, 96 k-points, spin-polarised, 6 steps): 16 s on 16 vCPUs (AMD EPYC).", "PBEsol+U single point with band energies (16 atoms, 200 k-points, bands at 142 k-points, spin-polarised): 28 s on 16 vCPUs (AMD EPYC).", "PBEsol+U single point with band energies (16 atoms, 200 k-points, bands at 4 k-points, spin-polarised): 42 s on 4 vCPUs (AMD EPYC).", "PBEsol+U DFPT permittivity and Born charges with their ground state (16 atoms, 120 k-points, 480-point k-mesh for the field's response in a reduced basis, spin-polarised): 6.7 min on 16 vCPUs (AMD EPYC).", "phonopy, phonon spectrum and thermal properties from given force constants (8 atoms): 2 s on 4 vCPUs (Intel Xeon).", "phonopy, phonon density of states from given force constants (8 atoms): 1 s on 4 vCPUs (Intel Xeon).", "phonopy, phonon dispersion from given force constants (8 atoms): 1 s on 4 vCPUs (Intel Xeon).", "Together these used 20 vCPU-hours."]}}